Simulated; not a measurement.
{"formula": "Hf5TiC6", "space_group": "C2/m", "property": "relaxed structure and formation energy", "method": {"name": "r²SCAN", "program": "dft", "known_error": "On alloys and other crystals with few anions or none in our tests, it missed measured formation enthalpies by 0.05 eV per atom and volumes by 1.5% on average. Its competing phases and elements may have used any of our builds. Put on one zero, their energies agreed within 0.13 meV per atom in nine of ten, but about one magnetic run in fifty ended in another state."}, "notes": ["A learned potential took the relaxation's first steps, and DFT finished it. No distortion of lower symmetry was looked for, except any that an order of spins or orbitals brings, so the crystal may be unstable against one.", "The values with spin–orbit coupling rest on a further run, with no atom moved. All the others leave it out.", "The hull is built from a list of measured and predicted phases of these elements, in the same method. Most of those were relaxed by a learned potential and then loosely by DFT, which in a few left the potential's cell as it was.", "In our tests the cohesive energies of 22 transition metals missed by 0.4 eV per atom on average, and a compound carries its elements' errors in proportion.", "The states at the Fermi level are averaged over about 0.1 eV.", "A label such as Hf1 counts that element's sites, in the structure's order.", "The formation energy is relative to hcp Hf, ω-Ti (lower in r²SCAN than its usual form) and graphite.", "Our list of phases has no other structure of this formula, so none was compared."], "values": {"formation_energy_eV_per_atom": -1.039, "energy_above_hull_meV_per_atom": 29, "cohesive_energy_eV_per_atom": 7.89, "band_gap_eV": 0.0, "states_at_fermi_level_per_eV_per_atom": 0.12, "unenhanced_sommerfeld_coefficient_mJ_per_K2_per_mol_of_atoms": 0.29, "density_g_per_cm3": 11.55, "volume_Å3_per_atom": 12.13, "magnetic_order": "none", "formation_energy_with_spin_orbit_eV_per_atom": -1.041, "band_gap_with_spin_orbit_eV": 0.0, "states_at_fermi_level_with_spin_orbit_per_eV_per_atom": 0.13, "dimensions_of_bonding": 3, "is_polar": false, "nearest_neighbours_Å": {"Ti–C": 2.26, "Hf–C": 2.29}, "neighbours": {"Hf1": "6 C (4 at 2.30 and 2 at 2.33 Å), 10 Hf (8 at 3.25 and 2 at 3.26 Å) and 2 Ti at 3.25 Å [HfC₆ octahedron]", "Hf2": "6 C (2 at 2.29, 2 at 2.30 and 2 at 2.34 Å), 10 Hf (1 at 3.24, 6 at 3.25 and 3 at 3.26 Å) and 2 Ti at 3.25 Å [HfC₆ octahedron]", "Hf3": "6 C at 2.30 Å, 9 Hf at 3.25 Å and 3 Ti at 3.25 Å [HfC₆ octahedron]", "Ti": "6 C (4 at 2.26 and 2 at 2.27 Å) and 12 Hf at 3.25 Å [TiC₆ octahedron]", "C1": "1 Ti at 2.27 Å and 5 Hf (2 at 2.29, 2 at 2.30 and 1 at 2.33 Å)", "C2": "1 Ti at 2.26 Å and 5 Hf (4 at 2.30 and 1 at 2.34 Å)"}, "lowest_mixture_of_other_formulas": [{"formula": "HfC", "space_group": "Fm-3m", "share_of_atoms": 0.833, "formation_energy_eV_per_atom": -1.086, "structure_is_from": "the Materials Project"}, {"formula": "TiC", "space_group": "Fm-3m", "share_of_atoms": 0.167, "formation_energy_eV_per_atom": -0.98, "structure_is_from": "the Materials Project"}], "energy_above_that_mixture_meV_per_atom": 29}, "structure": {"cell": {"a": 5.627, "b": 9.749, "c": 5.627, "beta": 109.45}, "sites": [["Hf", "2a", 0, 0, 0], ["Hf", "4g", 0, 0.334, 0], ["Hf", "4h", 0, 0.1667, 0.5], ["Ti", "2d", 0, 0.5, 0.5], ["C", "4i", 0.2539, 0, 0.7471], ["C", "8j", 0.2463, 0.3358, 0.7463]], "relaxed_in": "r²SCAN", "before_relaxation": {"source": "a calculated one from the Alexandria database", "space_group": "C2/m", "cell": {"a": 5.641, "b": 9.765, "c": 5.641, "beta": 109.51}, "sites": [["Hf", "2a", 0, 0, 0], ["Hf", "4g", 0, 0.3339, 0], ["Hf", "4h", 0, 0.1666, 0.5], ["Ti", "2d", 0, 0.5, 0.5], ["C", "4i", 0.2538, 0, 0.7471], ["C", "8j", 0.2462, 0.3358, 0.7463]]}}, "notes_on_the_results": {"notes": ["Through their 6 C, Hf1 and Hf2 each share edges with 10 Hf and 2 Ti, and corners with 4 Hf (Hf–C–Hf 178°) and 2 Ti. Through its 6 C, Hf3 shares edges with 9 Hf and 3 Ti, and corners with 6 Hf (Hf–C–Hf 178°). Through its 6 C, Ti shares edges with 12 Hf, and corners with 6 Hf.", "The relaxed crystal is itself among the listed phases, one from Alexandria.", "No lower state came from starting with parallel spins."]}, "run_times": {"relaxation_and_ground_state": ["The learned potential PET-MAD, first guess at the structure, which DFT may not use (12 atoms): 10 s on 4 vCPUs (Intel Xeon).", "r²SCAN single point, 2 runs (12 atoms): 13 s (4×4×4 k-mesh, spin-polarised) and 17 s (240 k-points, light settings) on 4 vCPUs (AMD EPYC).", "r²SCAN single point, 3 runs (12 atoms): from 8 s (240 k-points, spin-polarised, light settings) to 14 s (600 k-points) on 16 vCPUs (AMD EPYC), summing to 32 s.", "r²SCAN relaxation, 2 runs (12 atoms): 14 s (294 k-points, 5 steps) and 22 s (600 k-points, 4 steps) on 16 vCPUs (AMD EPYC).", "r²SCAN single point with band energies (12 atoms, 288 k-points, bands at 452 k-points): 21 s on 16 vCPUs (AMD EPYC).", "r²SCAN single point with density of states (12 atoms, 5×5×5 k-mesh, 10×10×10 k-mesh for the density of states): 8 s on 16 vCPUs (AMD EPYC).", "r²SCAN+SOC single point with density of states (12 atoms, 5×5×5 k-mesh, 10×10×10 k-mesh for the density of states): 44 s on 16 vCPUs (AMD EPYC).", "Together these used 40 vCPU-minutes."]}}